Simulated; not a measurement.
{"formula": "Mn5Co", "space_group": "Cmmm", "property": "magnetic ground state among collinear orders", "method": {"name": "r²SCAN", "program": "dft", "known_error": "On metals of V to Ni other than oxides and halides in our tests, it told rightly whether a magnet has a net moment or is an antiferromagnet in 82 of 96, made strong magnets' net moments 14% too large on average, and gave moments to 13 of 22 that have no magnetic order. Its competing phases and elements may have used one too. Put on one zero, their energies agreed within 0.13 meV per atom in nine of ten, but about one magnetic run in fifty ended in another state."}, "notes": ["The moments are spins alone, and a site's is that within a sphere whose radius is about 0.4 of its atom's shortest bond.", "A label such as Mn3 counts that element's sites, in the structure's order.", "r²SCAN puts the magnetic metals Cr, Fe and Co too low in energy beside many of their compounds, so one that has been made can seem unstable, most of all where that element is among its competing phases.", "r²SCAN can give a metal moments that are too large, or that the real one lacks, and can choose the wrong order.", "r²SCAN's large moments on Mn made several metals' volumes over 5% too large in our tests."], "caution": "Some of these results are doubtful; see the notes after them.", "structure": {"cell": {"a": 4.245, "b": 9.044, "c": 4.243}, "sites": [["Mn", "2a", 0, 0, 0], ["Mn", "4i", 0, 0.3375, 0], ["Mn", "4j", 0, 0.1667, 0.5], ["Co", "2c", 0.5, 0, 0.5]], "relaxed_in": "r²SCAN", "starting_structure": "a calculated one from the Alexandria database"}, "values": {"magnetic_order": "antiferromagnetic", "kind_of_order_is_decided_in_this_method": true, "net_moment_μB_per_formula_unit": 0.0, "site_moments_μB": {"Mn3": [3.61, -3.61], "Mn1": [3.55, -3.55], "Mn2": [3.62, -3.62], "Co": [1.78, -1.78]}, "list_of_orders": [{"order": "the ground state's order (spins opposed in 1/3 of the Co–Mn pairs at 2.56 Å, 2/3 of the Mn–Mn pairs at 2.63 Å and 2/3 at 2.75 Å)", "energy_meV_per_magnetic_atom": -99}, {"order": "spins opposed in 1/3 of the Co–Mn pairs at 2.56 Å, 53% of the Mn–Mn pairs at 2.63 Å and all at 2.75 Å (1.0 μB on Co)", "energy_meV_per_magnetic_atom": -61}, {"order": "spins opposed in 2/3 of the Co–Mn pairs at 2.56 Å, 2/3 of the Mn–Mn pairs at 2.63 Å and none at 2.75 Å (0.9 μB on Co)", "energy_meV_per_magnetic_atom": -32}, {"order": "spins opposed in none of the Co–Mn pairs at 2.56 Å, 4/5 of the Mn–Mn pairs at 2.63 Å and none at 2.75 Å (1.3 μB on Co)", "energy_meV_per_magnetic_atom": 0}]}, "ground_state": {"method": "r²SCAN", "program": "dft", "energy_above_hull_meV_per_atom": 52}, "notes_on_the_results": {"notes": ["By their coarse meshes of k-points, the list's energies can be several meV off.", "The crystal's relaxation began in space group P-62m with 6 atoms in the primitive cell, and didn't keep that symmetry.", "Spins are opposed in all of the Mn1–Mn2 pairs at 2.58 Å and in none of the Co–Mn3 pairs at 2.60 Å.", "This is the lowest state found from 20 collinear starts. The list's distances and energies, per Mn or Co atom, are from rougher runs with fewer k-points, on the structure to which parallel spins first relaxed. With the two compared states relaxed and with the full k-points, this state lies 4.9 meV per Mn or Co atom below the state that parallel spins led to. Some spins of a parallel start turned over by themselves, so there is no relaxed parallel state to compare with. One of the rougher runs did end with its spins parallel, at +31 on the list's scale. The list leaves out further states, from −30 up.", "The state that parallel spins led to gains 213 meV per Mn or Co atom by a distortion that changes the crystal's symmetry, to which an opposed order led, and the comparison allows for that."]}}